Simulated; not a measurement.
{"formula": "Pd6AuBi2", "space_group": "C2/m", "property": "relaxed structure and formation energy", "method": {"name": "r²SCAN", "program": "dft", "known_error": "On compounds other than oxides and halides in our tests, it missed measured formation enthalpies by 0.06 eV per atom and volumes by 1.6% on average. Its competing phases and elements may have used any of our builds. Put on one zero, their energies agreed within 0.13 meV per atom in nine of ten, but about one magnetic run in fifty ended in another state."}, "notes": ["A learned potential took the relaxation's first steps, and DFT finished it. No distortion of lower symmetry was looked for, except any that an order of spins or orbitals brings, so the crystal may be unstable against one.", "The values with spin–orbit coupling rest on a further run, with no atom moved. All the others leave it out. In our tests on four compounds of Pb, formation energies lay 0.12 eV per atom below measured enthalpies on average without the coupling, and 0.03 below with it.", "The hull is built from a list of measured and predicted phases of these elements, in the same method. Most of those were relaxed by a learned potential and then loosely by DFT, which in a few left the potential's cell as it was.", "In our tests the cohesive energies of 22 transition metals missed by 0.4 eV per atom on average, and a compound carries its elements' errors in proportion.", "Without spin–orbit coupling, which lowers free atoms of Tl, Pb, Bi and Po, the cohesive energy is too high.", "The states at the Fermi level are averaged over about 0.1 eV.", "A label such as Pd1 counts that element's sites, in the structure's order.", "The formation energy is relative to fcc Pd (ferromagnetic in r²SCAN, unlike the real metal; the moments lower that metal by about 10 meV per Pd atom), fcc Au and rhombohedral Bi.", "Our list of phases has no other structure of this formula, so none was compared."], "structure": {"cell": {"a": 8.815, "b": 4.277, "c": 8.56, "beta": 103}, "sites": [["Pd", "4i", 0.0084, 0, 0.3358], ["Pd", "4i", 0.3398, 0, 0.103], ["Pd", "4i", 0.3421, 0, 0.4428], ["Au", "2a", 0, 0, 0], ["Bi", "4i", 0.3153, 0, 0.7568]], "relaxed_in": "r²SCAN", "before_relaxation": {"source": "a calculated one from the Alexandria database", "space_group": "C2/m", "cell": {"a": 8.896, "b": 4.32, "c": 8.645, "beta": 103.43}, "sites": [["Pd", "4i", 0.0073, 0, 0.3366], ["Pd", "4i", 0.3386, 0, 0.1042], ["Pd", "4i", 0.3415, 0, 0.4437], ["Au", "2a", 0, 0, 0], ["Bi", "4i", 0.3173, 0, 0.7586]]}}, "values": {"formation_energy_eV_per_atom": -0.206, "energy_above_hull_meV_per_atom": 22, "cohesive_energy_eV_per_atom": 3.83, "band_gap_eV": 0.0, "states_at_fermi_level_per_eV_per_atom": 0.37, "unenhanced_sommerfeld_coefficient_mJ_per_K2_per_mol_of_atoms": 0.88, "density_g_per_cm3": 13.24, "volume_Å3_per_atom": 17.47, "magnetic_order": "none", "formation_energy_with_spin_orbit_eV_per_atom": -0.151, "band_gap_with_spin_orbit_eV": 0.0, "states_at_fermi_level_with_spin_orbit_per_eV_per_atom": 0.39, "dimensions_of_bonding": 3, "is_polar": false, "nearest_neighbours_Å": {"Pd–Pd": 2.74, "Pd–Bi": 2.75, "Pd–Au": 2.81}, "neighbours": {"Pd1": "3 Bi (1 at 2.78 and 2 at 2.86 Å), 8 Pd at 2.85 to 3.07 Å and 1 Au at 2.86 Å [cuboctahedron]", "Pd2": "3 Au (2 at 2.81 and 1 at 2.93 Å), 5 Pd (1 at 2.90, 2 at 2.99 and 2 at 3.07 Å) and 4 Bi (1 at 2.92, 2 at 2.94 and 1 at 3.01 Å) [cuboctahedron]", "Pd3": "9 Pd at 2.74 to 2.98 Å and 3 Bi (1 at 2.75 and 2 at 2.89 Å) [cuboctahedron]", "Au": "8 Pd (4 at 2.81, 2 at 2.86 and 2 at 2.93 Å) and 4 Bi at 3.17 Å [cuboctahedron]", "Bi": "10 Pd at 2.75 to 3.01 Å and 2 Au at 3.17 Å [cuboctahedron]"}, "lowest_mixture_of_other_formulas": [{"formula": "Pd5Bi2", "space_group": "C2/m", "share_of_atoms": 0.639, "formation_energy_eV_per_atom": -0.256, "structure_is_from": "the Materials Project"}, {"formula": "Pd5Au2Bi", "space_group": "I4/mmm", "share_of_atoms": 0.318, "formation_energy_eV_per_atom": -0.19, "structure_is_from": "Alexandria"}, {"formula": "Pd3Au8", "space_group": "C2/m", "share_of_atoms": 0.044, "formation_energy_eV_per_atom": -0.099, "structure_is_from": "Alexandria"}], "energy_above_that_mixture_meV_per_atom": 22}, "notes_on_the_results": {"notes": ["The relaxed crystal is itself among the listed phases, one from Alexandria.", "No lower state came from starting with parallel spins."]}, "run_times": {"relaxation_and_ground_state": ["The learned potential PET-MAD, first guess at the structure, which DFT may not use (9 atoms): 10 s on 4 vCPUs (Intel Xeon).", "r²SCAN single point, 4 runs (9 atoms): from 12 s (200 k-points, light settings) to 20 s (200 k-points, spin-polarised, light settings) on 4 vCPUs (AMD EPYC), summing to 62 s.", "r²SCAN single point (9 atoms, 576 k-points): 13 s on 16 vCPUs (AMD EPYC).", "r²SCAN relaxation, 2 runs (9 atoms): 11 s (288 k-points, 5 steps) and 19 s (576 k-points, 4 steps) on 16 vCPUs (AMD EPYC).", "r²SCAN single point with band energies (9 atoms, 300 k-points, bands at 368 k-points): 20 s on 16 vCPUs (AMD EPYC).", "r²SCAN single point with density of states (9 atoms, 144 k-points, 1,152-point k-mesh for the density of states): 15 s on 16 vCPUs (AMD EPYC).", "r²SCAN+SOC single point with density of states (9 atoms, 144 k-points, 1,152-point k-mesh for the density of states): 47 s on 16 vCPUs (AMD EPYC).", "Together these used 38 vCPU-minutes."]}}